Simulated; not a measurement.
{"formula": "La2ZrS5", "space_group": "Pnma", "property": "refractive index and optical absorption", "method": {"name": "r²SCAN by independent particles, moved to HSE06's gap, without excitons, local fields, phonons or spin–orbit coupling", "program": "dft", "known_error": "In our tests on 54 crystals with direct gaps over 1.2 eV, it missed the refractive index measured below the gap by 3% on average, while Abbe numbers were about a quarter too high, and absorption near the edge was often only half the measured."}, "notes": ["r²SCAN misplaces the f levels of La, so the transitions from or to them are unreliable.", "The onsets share the error of HSE06's gap. In our tests on 150 semiconductors to which it gave 1 to 4 eV, HSE06 missed the measured gap by 0.3 eV on average, and was up to about 1 eV too narrow in ionic ones.", "The remaining notes are on the crystal's structure and ground state.", "The gap in r²SCAN is typically 20 to 30% too narrow, by our tests."], "caution": "Some of these results are doubtful; see the notes after them.", "values": {"refractive_index_at_long_wavelengths": 2.8, "electronic_permittivity": 7.85, "refractive_index_at_589_nm": 3.09, "refractive_index_at_589_nm_by_polarisation": {"along a": 3.02, "along b": 3.21, "along c": 3.02}, "birefringence_at_long_wavelengths": 0.106, "birefringence_at_589_nm": 0.192, "abbe_number": null, "onset_of_direct_absorption_at_1_per_μm_eV": 2.37, "onset_above_band_gap_eV": 0.5, "onset_of_direct_absorption_at_10_per_μm_eV": 2.98, "direct_absorption_at_589_nm_per_μm": 0.039, "efficiency_of_an_ideal_solar_cell_0.5_μm_thick_by_direct_absorption_percent": 12.0}, "structure": {"cell": {"a": 11.599, "b": 8.224, "c": 7.445}, "sites": [["La", "8d", 0.1724, 0.0013, 0.0529], ["Zr", "4c", 0.0093, 0.25, 0.5729], ["S", "4c", 0.0046, 0.25, 0.9417], ["S", "4c", 0.19, 0.25, 0.3576], ["S", "4c", 0.2932, 0.25, 0.8368], ["S", "8d", 0.0762, 0.5339, 0.6739]], "relaxed_in": "r²SCAN", "starting_structure": "a measured one from the Crystallography Open Database"}, "ground_state": {"method": "r²SCAN", "program": "dft", "energy_above_hull_meV_per_atom": 0, "magnetic_order": "none"}, "notes_on_the_results": {"notes": ["Every transition is moved up by 0.44 eV, which makes the least direct gap 1.87 eV, as in HSE06. That is also its band gap.", "The transition across r²SCAN's least direct gap, at Γ, is weak: its Kane energy 2|p|²/m is 0.01 eV, as a mean over polarisations (0.00 along a, 0.00 along b and 0.03 along c). The first transition at that point whose mean Kane energy is 1 eV or more lies 1.27 eV higher.", "Direct absorption that is under 1 per μm, but can still matter in a thick piece, begins at the least direct gap of 1.87 eV.", "Some polarisation reaches 1 per μm at 2.30 eV, and at 2.62 eV all of them do, a spread of 0.33 eV. By axis, it is first reached at 2.62 eV along a, 2.30 eV along b and 2.40 eV along c.", "Up to 9 eV, the mean ε₂, smoothed, has a peak of 12 at 5.6 eV.", "Light of 589 nm lies above the direct gap, so the index there is the real part of a complex one, which we haven't tested and which can change fast with the wavelength. The mean index rises by 0.3227 from 656 to 486 nm, for an Abbe number of 6.5, which doesn't count, since the crystal absorbs at or near those wavelengths.", "Sunlight (AM1.5G) offers 17.8 mA/cm² above the band gap of 1.87 eV, of which a film 500 nm thick on a mirror, with no reflection at its front, absorbs 8.4. With only the radiative loss of a perfect absorber with that gap, a film's efficiency would be 12.0%."]}, "run_times": {"this_property": ["HSE06 single point (32 atoms, 18 k-points): 22 s on 32 vCPUs (AMD EPYC).", "r²SCAN single point with independent-particle optics (32 atoms, 24 k-points, 249 empty bands): 16 min on 16 vCPUs (AMD EPYC).", "r²SCAN single point with independent-particle optics (32 atoms, 24 k-points, 1 k-point for the optics, 162 empty bands): 58 s on 4 vCPUs (AMD EPYC).", "Together these used 4.6 vCPU-hours."]}}